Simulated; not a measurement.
{"formula": "SnVCl6", "space_group": "P-31c", "property": "magnetic ground state among collinear orders", "method": {"name": "r²SCAN+U+rVV10 (U = 1 eV on V)", "program": "dft", "known_error": "On oxides and halides with a U in our tests, it told rightly whether a magnet has a net moment or is an antiferromagnet in 158 of 184, missed measured ordered moments by 0.3 μB on average, and gave an order to 10 of 11 that really have none. Its competing phases and elements may have used any of our builds. Put on one zero, their energies agreed within 0.13 meV per atom in nine of ten, but about one magnetic run in fifty ended in another state."}, "notes": ["The moments are spins alone, and a site's is that within a sphere whose radius is about 0.4 of its atom's shortest bond.", "The values with spin–orbit coupling rest on a further run, with no atom moved and the spins started along c. All the others leave it out.", "In our tests on five chlorides and bromides, the gap in r²SCAN with a U was up to 1.5 eV too narrow."], "caution": "Some of these results are doubtful; see the notes after them.", "structure": {"cell": {"a": 6.274, "c": 11.708}, "sites": [["Sn", "2a", 0, 0, 0.25], ["V", "2c", "1/3", "2/3", 0.25], ["Cl", "12i", 0.0177, 0.3333, 0.1312]], "relaxed_in": "r²SCAN+U+rVV10 (U = 1 eV on V)", "starting_structure": "a guess, made by putting other elements into another crystal's structure, and relaxing or resizing it with learned potentials"}, "values": {"magnetic_order": "antiferromagnetic", "kind_of_order_is_decided_in_this_method": true, "net_moment_μB_per_formula_unit": 0.0, "site_moments_μB": {"V": [2.39, -2.39]}, "with_spin_orbit": {"sizes_of_spin_moments_μB": {"V": 2.39}}, "without_it_on_the_same_k_points": {"sizes_of_spin_moments_μB": {"V": 2.39}}, "list_of_orders": [{"order": "the ground state's order (spins opposed in 2/3 of the V–V pairs at 6.27 Å and 1/3 at 6.89 Å)", "energy_meV_per_magnetic_atom": -17.0}, {"order": "spins opposed in 2/3 of the V–V pairs at 6.27 Å and half at 6.89 Å", "energy_meV_per_magnetic_atom": -17.0}, {"order": "spins opposed in 2/3 of the V–V pairs at 6.27 Å and 2/3 at 6.89 Å", "energy_meV_per_magnetic_atom": -17.0}, {"order": "parallel spins", "energy_meV_per_magnetic_atom": 0}]}, "ground_state": {"method": "r²SCAN+U+rVV10", "program": "dft", "energy_above_hull_meV_per_atom": 0}, "notes_on_the_results": {"notes": ["By their coarse meshes of k-points, the list's energies can be several meV off.", "Spins are opposed in 2/3 of the V–V pairs at 6.27 Å and in 1/3 at 6.88 Å. The spins form (100) layers 1.8 to 3.6 Å apart, two up and two down. With its spins parallel, the net moment is 3.00 μB per formula unit, which counts the spin outside the spheres too.", "This is the lowest state found from seven collinear starts. The list's distances and energies, per V, are from rougher runs with fewer k-points, on the structure relaxed from parallel spins. With the two compared states relaxed and with the full k-points, this state lies 17.8 meV per V below parallel spins. The list leaves out further states, from 0.0 up.", "By our own fit to the orders' energies, the V–V pairs at 6.27 Å favour opposed spins, yet this order has 1/3 of them parallel. So a non-collinear order, which this search leaves out, is likely to be lower."]}}